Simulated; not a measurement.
{"material": "amorphous SiO₂/largely crystalline HfO₂ with an oxide layer of 50% Ag and 50% Mg", "family": "dipole layers between amorphous silica and largely crystalline hafnia", "design": {"dopant": "Mg", "codopant": "Ag", "share": 50}, "added_cations_1e14_per_cm2": {"Ag": 3.63, "Mg": 3.63}, "method": "Learned potentials made this structure. NEP89 quenched the two films, and PET-MAD relaxed them, and then, with every mass set to 25 u, melted the middle of the stack at 5000 K, held it at 3200 K for 4.5 ps, cooled it to 1400 K in 9 ps and then to 100 K, and relaxed it. r²SCAN at 500 eV (PAW, Γ point, dipole correction) then relaxed it for up to 12 steps, towards 0.12 eV/Å. Atoms tagged 0 stayed where the potentials put them, and those tagged 2 moved as one body. The undoped stacks' and crystalline oxides' values were calculated beforehand in the DFT code, with the same PAW files. A threshold shift is the vacuum step of a blank, which is the same stack with a layer of HfO₂, less this stack's.", "check_against_measurements": "This method missed its check: for six elements, differences between mean shifts were 0.32 V off, where 0.25 was allowed and predicting no change gives 0.44. That supports a large change's direction, and not its size. The other quantities are unchecked. No measured shift was compared for Ag.", "limits": "There is no silicon channel, gate metal or fixed charge, and the layer was put at the interface by hand. The potentials have no explicit long-range electrostatics. PET-MAD's energies favour large dipoles more than r²SCAN's do, so it probably exaggerates differences between layers. The slab's free faces can set its gap. The melt's height is fixed by an assumed volume for each oxide, which the added thickness mostly repeats.", "note": "This is one small glass. Its step scatters from glass to glass by 0.6 to 1.2 V, depending on the layer, so only the mean of many is a prediction. A state's shares are as the DFT code divides it among the atoms, and another division would give other shares.", "zero_of_the_shifts": "The blank only adds HfO₂ to HfO₂, which should shift nothing, yet its vacuum step lies 0.26 ± 0.05 V from that of the stack with no layer, for an unknown cause. So the zero of these shifts is unsure by about that much, and those from the blank were mostly more negative than the measured ones.", "threshold_shift_of_all_cells_V": {"mean": -0.776, "standard_error": 0.081, "cells": 123, "mean_from_the_stack_with_no_layer": -0.506}, "r2SCAN": {"vacuum_step_hafnia_less_silica_eV": 0.116, "slab_gap_eV": 2.852, "highest_filled_state_shares": {"O": 0.44, "Si": 0.01, "Hf": 0.02, "Ag": 0.52, "Mg": 0.01}, "lowest_empty_state_shares": {"O": 0.49, "Si": 0.06, "Hf": 0.03, "Ag": 0.35, "Mg": 0.07}, "threshold_shift_V": -1.505, "largest_force_left_eV_per_angstrom": 0.105, "dopants": {"Ag": {"effective_coordination_number": 3.77, "oxygen_bond_angstrom": 2.385, "share_of_its_oxygens_on_Si": 0.33, "share_of_its_oxygens_on_Hf": 0.73}, "Mg": {"effective_coordination_number": 3.67, "oxygen_bond_angstrom": 1.991, "share_of_its_oxygens_on_Si": 0.33, "share_of_its_oxygens_on_Hf": 0.75}}, "Si_O_Si_bridges": 47, "oxygens_on_one_Si": 3, "O_O_bonds": 0}, "structure_from_the_learned_potentials": {"cell_angstrom": [10.5, 10.5, 28.0], "elements": "O O O Si O O Si Si O O O O O O Si O O Si Si O O O Si O O Si Si Si Si O O O Si Si O O O O O O O O O Si O Si O O O O O O Si Si Si O Si O Si O Si O O Si O Si Si O O O O O O O Hf O O O Hf O O O Hf O O O O Hf Hf Hf O Hf Hf Hf O Hf Hf O Hf O Hf Hf O O O Hf Hf O O O O O Hf O O O Hf O O O Hf Hf O Hf O Hf Hf O O O O O O O O O Hf O O O O O O O Ag O O Mg Ag O Ag Mg Mg Mg O O Ag O", "tags": "00101011101100111000011000001111010101111000110011001100011111110000110021212221121112122211212111211121221221111212221222212111111222112222121211111111111111", "positions_angstrom": [[1.993, 1.491, 8.897], [4.124, 2.274, 7.5], [4.261, 10.399, 12.599], [9.264, 4.665, 5.976], [8.698, 8.685, 9.936], [5.684, 2.677, 5.469], [4.895, 9.816, 9.517], [3.831, 3.984, 11.219], [8.178, 0.586, 10.469], [8.797, 4.752, 7.53], [7.308, 9.373, 12.09], [0.911, 5.736, 9.755], [2.145, 7.383, 7.96], [10.11, 0.345, 8.652], [6.645, 5.274, 10.832], [10.237, 9.208, 12.433], [3.566, 3.526, 9.709], [0.971, 0.713, 7.89], [4.201, 2.12, 5.894], [4.209, 0.537, 5.532], [8.827, 8.846, 5.986], [4.224, 2.611, 12.071], [8.732, 10.185, 9.243], [0.707, 1.694, 6.607], [6.186, 9.282, 5.965], [2.077, 8.446, 6.728], [9.853, 7.606, 6.295], [4.667, 9.713, 6.353], [4.98, 1.178, 11.808], [7.113, 6.81, 11.066], [7.652, 4.368, 11.734], [6.772, 4.782, 9.271], [0.854, 7.152, 8.925], [8.918, 3.406, 11.33], [7.365, 2.613, 7.6], [5.101, 4.996, 11.31], [4.688, 10.034, 7.942], [3.705, 9.102, 10.377], [0.638, 6.637, 12.234], [0.862, 8.254, 10.144], [4.602, 7.758, 12.677], [10.065, 7.369, 7.922], [2.804, 2.816, 5.321], [7.881, 3.848, 8.517], [5.07, 0.796, 10.24], [7.954, 0.559, 12.136], [1.689, 9.894, 7.332], [1.978, 3.761, 7.598], [10.352, 4.154, 11.656], [1.327, 10.188, 17.04], [3.549, 8.567, 6.052], [7.71, 10.076, 7.989], [3.743, 8.881, 12.002], [0.967, 5.279, 11.328], [2.926, 2.761, 8.467], [8.186, 3.61, 5.303], [1.425, 3.113, 6.213], [6.13, 8.832, 9.771], [10.098, 9.92, 13.934], [8.586, 0.14, 13.728], [7.317, 8.401, 10.781], [8.852, 2.07, 12.232], [6.437, 1.205, 12.548], [0.828, 8.226, 11.761], [9.304, 6.249, 5.559], [7.235, 2.443, 5.977], [7.643, 9.903, 6.378], [7.726, 0.898, 5.687], [8.82, 3.241, 9.711], [2.455, 4.701, 11.74], [0.268, 4.088, 5.642], [0.856, 7.983, 5.744], [8.277, 4.9, 22.645], [9.388, 8.4, 19.001], [1.733, 3.148, 22.269], [1.321, 3.024, 17.016], [8.275, 1.401, 22.64], [0.261, 10.149, 20.883], [9.648, 8.398, 21.17], [4.128, 1.412, 18.983], [5.622, 8.474, 15.189], [0.259, 3.15, 20.882], [5.401, 8.432, 17.306], [10.16, 8.613, 14.965], [9.366, 4.897, 18.918], [2.984, 10.156, 20.686], [4.114, 8.402, 19.028], [1.733, 10.149, 22.271], [1.734, 6.647, 22.264], [6.984, 6.648, 22.272], [5.006, 1.257, 15.14], [2.764, 3.166, 18.528], [4.4, 8.4, 21.167], [2.735, 10.126, 18.6], [3.028, 8.4, 22.637], [7.946, 10.173, 18.584], [7.999, 6.636, 18.513], [6.602, 10.197, 16.993], [6.98, 3.148, 22.269], [4.094, 3.169, 16.976], [7.926, 3.157, 18.529], [0.13, 4.778, 17.182], [0.585, 1.399, 22.697], [5.167, 5.059, 15.109], [3.028, 4.898, 22.635], [9.647, 1.399, 21.17], [0.174, 1.368, 17.512], [5.836, 8.402, 22.697], [5.509, 3.147, 20.879], [6.838, 1.441, 18.78], [9.302, 6.753, 16.923], [4.061, 10.107, 17.093], [5.35, 1.327, 17.3], [2.986, 6.65, 20.681], [4.12, 4.919, 18.963], [5.512, 6.65, 20.883], [4.395, 1.398, 21.169], [0.586, 4.901, 22.695], [9.311, 3.02, 17.043], [8.235, 10.149, 20.686], [6.983, 10.149, 22.269], [9.645, 4.899, 21.17], [8.278, 8.399, 22.643], [5.342, 5.034, 17.221], [0.587, 8.396, 22.696], [2.698, 6.676, 18.502], [0.11, 8.49, 17.361], [6.838, 4.86, 18.672], [6.565, 3.055, 16.729], [9.322, 10.23, 17.095], [6.871, 8.412, 18.78], [8.234, 6.649, 20.687], [0.262, 6.648, 20.875], [5.835, 4.898, 22.694], [9.378, 1.401, 19.073], [0.079, 4.808, 15.164], [4.398, 4.898, 21.165], [5.834, 1.398, 22.696], [2.981, 3.144, 20.682], [3.026, 1.4, 22.645], [1.255, 6.781, 16.794], [8.231, 3.152, 20.685], [1.573, 8.387, 18.796], [5.514, 10.15, 20.876], [2.742, 0.726, 15.068], [0.611, 0.602, 14.33], [1.614, 1.395, 18.919], [5.082, 3.17, 15.102], [0.215, 2.799, 14.366], [4.067, 6.734, 17.031], [7.86, 8.302, 15.424], [5.634, 10.146, 14.198], [5.013, 6.83, 14.338], [0.164, 6.683, 15.008], [1.622, 4.927, 18.619], [6.589, 6.679, 17.006], [8.162, 1.832, 15.333], [2.194, 8.74, 12.436]]}, "structure_after_r2SCAN": {"cell_angstrom": [10.5, 10.5, 28.0], "elements": "O O O Si O O Si Si O O O O O O Si O O Si Si O O O Si O O Si Si Si Si O O O Si Si O O O O O O O O O Si O Si O O O O O O Si Si Si O Si O Si O Si O O Si O Si Si O O O O O O O Hf O O O Hf O O O Hf O O O O Hf Hf Hf O Hf Hf Hf O Hf Hf O Hf O Hf Hf O O O Hf Hf O O O O O Hf O O O Hf O O O Hf Hf O Hf O Hf Hf O O O O O O O O O Hf O O O O O O O Ag O O Mg Ag O Ag Mg Mg Mg O O Ag O", "tags": "00101011101100111000011000001111010101111000110011001100011111110000110021212221121112122211212111211121221221111212221222212111111222112222121211111111111111", "positions_angstrom": [[1.993, 1.491, 8.897], [4.124, 2.274, 7.5], [4.295, 10.324, 12.497], [9.264, 4.665, 5.976], [8.643, 8.67, 9.898], [5.684, 2.677, 5.469], [4.828, 9.837, 9.515], [3.807, 3.992, 11.222], [8.214, 0.625, 10.4], [8.797, 4.752, 7.53], [7.222, 9.427, 11.988], [0.945, 5.764, 9.757], [2.145, 7.383, 7.96], [10.11, 0.345, 8.652], [6.625, 5.285, 10.819], [10.12, 9.429, 12.19], [3.534, 3.519, 9.725], [0.971, 0.713, 7.89], [4.201, 2.12, 5.894], [4.209, 0.537, 5.532], [8.827, 8.846, 5.986], [4.158, 2.615, 12.123], [8.74, 10.171, 9.224], [0.707, 1.694, 6.607], [6.186, 9.282, 5.965], [2.077, 8.446, 6.728], [9.853, 7.606, 6.295], [4.667, 9.713, 6.353], [4.948, 1.153, 11.801], [7.049, 6.83, 11.05], [7.67, 4.418, 11.715], [6.774, 4.784, 9.261], [0.854, 7.152, 8.925], [8.934, 3.471, 11.294], [7.365, 2.613, 7.6], [5.096, 4.958, 11.271], [4.688, 10.034, 7.942], [3.603, 9.115, 10.291], [0.694, 6.789, 12.183], [0.821, 8.317, 10.06], [4.182, 7.55, 12.483], [10.065, 7.369, 7.922], [2.804, 2.816, 5.321], [7.881, 3.848, 8.517], [4.975, 0.83, 10.205], [7.927, 0.591, 12.023], [1.689, 9.894, 7.332], [1.978, 3.761, 7.598], [10.339, 4.263, 11.597], [1.432, 10.09, 16.42], [3.549, 8.567, 6.052], [7.71, 10.076, 7.989], [3.627, 8.894, 11.922], [0.985, 5.36, 11.335], [2.926, 2.761, 8.467], [8.186, 3.61, 5.303], [1.425, 3.113, 6.213], [6.055, 8.83, 9.733], [9.983, 9.988, 13.783], [8.45, 0.148, 13.614], [7.247, 8.412, 10.728], [8.859, 2.125, 12.182], [6.464, 1.326, 12.326], [0.759, 8.421, 11.66], [9.304, 6.249, 5.559], [7.235, 2.443, 5.977], [7.643, 9.903, 6.378], [7.726, 0.898, 5.687], [8.84, 3.262, 9.689], [2.446, 4.732, 11.758], [0.268, 4.088, 5.642], [0.856, 7.983, 5.744], [8.347, 4.874, 21.986], [9.451, 8.372, 18.371], [1.803, 3.122, 21.61], [1.392, 3.013, 16.331], [8.345, 1.375, 21.981], [0.332, 10.123, 20.224], [9.718, 8.372, 20.511], [4.182, 1.404, 18.347], [5.823, 8.364, 14.618], [0.33, 3.124, 20.222], [5.509, 8.406, 16.682], [10.254, 8.544, 14.532], [9.453, 4.852, 18.304], [3.054, 10.13, 20.026], [4.199, 8.325, 18.361], [1.804, 10.123, 21.612], [1.804, 6.621, 21.605], [7.054, 6.622, 21.613], [5.112, 1.285, 14.619], [2.782, 3.13, 17.88], [4.47, 8.374, 20.508], [2.811, 10.086, 17.959], [3.098, 8.374, 21.978], [8.043, 10.165, 17.907], [8.064, 6.582, 17.925], [6.698, 10.221, 16.271], [7.051, 3.122, 21.61], [4.104, 3.115, 16.335], [8.036, 3.13, 17.917], [0.189, 4.801, 16.551], [0.655, 1.373, 22.038], [5.192, 4.911, 14.519], [3.098, 4.872, 21.976], [9.718, 1.373, 20.51], [0.246, 1.318, 16.749], [5.907, 8.376, 22.038], [5.58, 3.121, 20.22], [6.924, 1.396, 18.157], [9.407, 6.64, 16.375], [4.178, 10.076, 16.484], [5.432, 1.371, 16.705], [3.056, 6.624, 20.022], [4.194, 4.914, 18.275], [5.582, 6.624, 20.223], [4.465, 1.372, 20.51], [0.657, 4.875, 22.036], [9.39, 3.051, 16.371], [8.306, 10.123, 20.027], [7.053, 10.123, 21.61], [9.716, 4.873, 20.511], [8.348, 8.373, 21.984], [5.477, 4.901, 16.616], [0.657, 8.37, 22.036], [2.821, 6.657, 17.809], [0.191, 8.426, 16.767], [6.925, 4.829, 18.146], [6.646, 3.122, 16.268], [9.416, 10.157, 16.434], [6.964, 8.411, 18.104], [8.304, 6.623, 20.028], [0.332, 6.622, 20.216], [5.906, 4.872, 22.035], [9.472, 1.38, 18.366], [0.223, 4.892, 14.51], [4.469, 4.872, 20.506], [5.904, 1.372, 22.036], [3.051, 3.118, 20.023], [3.097, 1.374, 21.986], [1.408, 6.79, 16.134], [8.302, 3.126, 20.026], [1.663, 8.329, 18.186], [5.584, 10.124, 20.217], [2.82, 0.53, 14.594], [0.458, 0.685, 14.243], [1.671, 1.357, 18.191], [4.626, 3.118, 14.371], [0.503, 2.857, 13.871], [4.148, 6.743, 16.244], [7.964, 7.628, 14.649], [6.278, 10.203, 14.218], [4.784, 6.777, 14.159], [0.572, 6.725, 14.319], [1.689, 4.924, 17.946], [6.66, 6.577, 16.421], [8.127, 2.853, 14.428], [2.063, 9.033, 12.358]]}, "run_times": ["melt and quench of 2 cells with the learned potential PET-MAD, 64 runs (158 atoms): 2,712 to 5,168 s each on 4 vCPUs (AMD EPYC, Intel Xeon).", "r²SCAN relaxation, 124 runs (158 atoms): 103 to 993 s each on 16 vCPUs (AMD EPYC, Intel Xeon).", "HSE06 single point, 3 runs (158 atoms): 887 to 1,082 s each on 16 vCPUs (Intel Xeon)."]}